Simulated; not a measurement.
{"formula": "NiRhPdAl", "space_group": "F-43m", "property": "altermagnetism and spin splitting", "method": {"name": "r²SCAN", "program": "dft", "known_error": "Its classing of a given order agreed with a second analysis for all 137 antiferromagnets in our tests, so it is as sure as the calculated order and structure."}, "notes": ["The remaining notes are on the crystal's structure and ground state.", "r²SCAN can give a metal moments that are too large, or that the real one lacks, and can choose the wrong order."], "caution": "The crystal's structure or ground state is in some doubt; see the notes after the results.", "values": {"is_altermagnet": false, "largest_spin_moment_within_a_sphere_μB": 0.88}, "structure": {"cell": {"a": 5.943}, "sites": [["Ni", "4a", 0, 0, 0], ["Rh", "4c", 0.25, 0.25, 0.25], ["Pd", "4d", 0.75, 0.75, 0.75], ["Al", "4b", 0.5, 0.5, 0.5]], "relaxed_in": "r²SCAN", "starting_structure": "a calculated one from the Alexandria database"}, "ground_state": {"method": "r²SCAN", "program": "dft", "energy_above_hull_meV_per_atom": 82, "magnetic_order": "antiferromagnetic", "kind_of_order_is_decided_in_this_method": false}, "notes_on_the_results": {"notes": ["In the calculated order, spins are opposed in 2/3 of the Ni–Ni pairs at 4.20 Å and in 1/3 at 5.94 Å. The real crystal's pattern can be another.", "It isn't an altermagnet, since a translation takes one spin's atoms to the other's, which makes the two spins' bands the same at every k-point. None of the orders that were searched is one.", "The remaining notes are on the crystal's structure and ground state.", "The magnetic order is undecided, since the lowest states are too close to rank with confidence.", "A non-collinear magnetic order, of which none was calculated, is likely to be lower.", "In its magnetic order, a distortion strains the crystal by up to 1.1%, which is averaged out in the structure that is given."]}}